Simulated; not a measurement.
{"formula": "BaTmCo4O7", "space_group": "P1", "property": "effective masses", "method": {"name": "r²SCAN+U without spin–orbit coupling or phonons, as the bare bands' conductivity masses, averaged over each edge's carriers at 300 K", "program": "Our DFT code and BoltzTraP2 26.3.1"}, "notes": ["A carrier's mass is the harmonic mean over directions.", "The distance to the next band is the least at one k-point, among the states within 0.1 eV of the edge.", "A density-of-states mass is that of one band with both spins which would hold as many carriers.", "Real 4f levels, which are left out, can lie within the gap, and then take the place of a band edge.", "The moments are held in their order, which a real crystal may have lost at 300 K. Another order, even of nearly the same energy, can halve or double a heavy mass.", "Values are capped at 50 mₑ. A heavier mass is only rough, and the interpolation's noise can make it far too light.", "These masses can depend strongly on the U, and with the same U two codes differed by a quarter in one of our tests. Real carriers in such a crystal may hop as small polarons, which are left out.", "Coordinates of k are in the reciprocal axes of the conventional cell.", "The remaining notes are on the crystal's structure and ground state.", "Tm is calculated as trivalent, with its 4f electrons held in the core, so their moment and levels are left out. Its PAW file is pslibrary's, regenerated with an added f projector that was set by agreement with VASP.", "Tm's empty 4f level may really lie below the conduction band, and narrow the gap.", "In our tests on oxides, the gap in r²SCAN with a U missed measured ones by 0.5 eV on average, and was about as often too wide as too narrow.", "r²SCAN+U can choose the wrong magnetic order, or give one to a crystal that really has none.", "With a U, an order of the d orbitals can distort a crystal far more than it really does."], "caution": "Some of these results are doubtful; see the notes after them.", "values": {"electron_mass_mₑ": 13, "electron_masses_by_direction_mₑ": {"along b": 7.6, "normal to the bc plane": 11, "along c": "over 50"}, "electron_density_of_states_mass_mₑ": 9.6, "effective_density_of_conduction_states_at_300_K_per_cm3": 7.4e+20, "conduction_bottom_at": "zone-boundary point k = (0, 0.5, 0)", "distance_to_the_next_conduction_band_of_its_spin_eV": 0.43, "distance_to_the_conduction_bottom_of_the_other_spin_eV": 0.01, "hole_mass_mₑ": 7.1, "hole_masses_by_direction_mₑ": {"at 10° from the normal to the ac plane": 3.8, "at 11° from a": 7.5, "at 2° from c": 40}, "hole_density_of_states_mass_mₑ": 4.8, "effective_density_of_valence_states_at_300_K_per_cm3": 2.6e+20, "valence_top_at": "zone-boundary point k = (0.5, 0, −0.5)", "distance_to_the_next_valence_band_of_its_spin_eV": 0.06, "distance_to_the_valence_top_of_the_other_spin_eV": 0.05}, "structure": {"cell": {"a": 6.261, "b": 6.269, "c": 10.239, "alpha": 90.42, "beta": 90.29, "gamma": 119.84}, "sites": [["Ba", "1a", 0, 0, 0], ["Ba", "1a", 0.3286, 0.6712, 0.5043], ["Tm", "1a", 0.002, 0.996, 0.6235], ["Tm", "1a", 0.3235, 0.679, 0.1242], ["Co", "1a", 0.012, 0.4918, 0.8132], ["Co", "1a", 0.3229, 0.1594, 0.3143], ["Co", "1a", 0.4846, 0.9973, 0.8141], ["Co", "1a", 0.5114, 0.5213, 0.8203], ["Co", "1a", 0.6588, 0.338, 0.5615], ["Co", "1a", 0.6691, 0.3325, 0.0627], ["Co", "1a", 0.8156, 0.6837, 0.3144], ["Co", "1a", 0.8526, 0.1856, 0.3165], ["O", "1a", 0.0023, 0.4374, 0.0019], ["O", "1a", 0.1347, 0.8364, 0.2314], ["O", "1a", 0.1596, 0.8127, 0.7372], ["O", "1a", 0.1806, 0.3681, 0.269], ["O", "1a", 0.2035, 0.3433, 0.7459], ["O", "1a", 0.3263, 0.1063, 0.5], ["O", "1a", 0.4386, 0.0013, 0.0008], ["O", "1a", 0.5488, 0.5536, 0.0013], ["O", "1a", 0.6608, 0.8714, 0.2527], ["O", "1a", 0.6655, 0.3441, 0.7557], ["O", "1a", 0.6705, 0.3368, 0.2562], ["O", "1a", 0.6911, 0.8518, 0.7663], ["O", "1a", 0.7676, 0.671, 0.5018], ["O", "1a", 0.8768, 0.2136, 0.5013]], "relaxed_in": "r²SCAN+U (U = 2.3 eV on Co)", "starting_structure": "a calculated one from the Open Quantum Materials Database"}, "ground_state": {"method": "r²SCAN+U", "program": "our DFT code", "energy_above_hull_meV_per_atom": 3, "magnetic_order_without_4f_moments": "ferrimagnetic", "kind_of_order_is_decided_in_this_method": false}, "notes_on_the_results": {"notes": ["Electrons, whose edge lies at the zone-boundary point k = (0, 0.5, 0): 7.56 mₑ along b, 11.0 normal to the bc plane and 580 along c, with a harmonic mean of 13.3. Their density-of-states mass, that of one band with both spins which would hold as many carriers as all their valleys do, is 9.57 mₑ. At the edge's own wavevector, the next band of its spin lies 0.75 eV higher. Among the states within 0.1 eV of the edge, that vertical distance falls to about 0.43 eV. The other spin's edge lies about 0.01 eV higher.", "The gap of these bands, 0.88 eV, is well under HSE06's, 1.91, but HSE06 can overstate the gaps of such compounds, so either may be the nearer.", "The remaining notes are on the crystal's structure and ground state.", "The crystal's relaxation began in space group Cc with 26 atoms in the primitive cell, and didn't keep that symmetry.", "The magnetic order is undecided, since the lowest states are too close to rank with confidence. Its opposed Co moments are equal, as in an antiferromagnet, and it counts as ferrimagnetic only because no symmetry relates their sites."], "on_the_method": {"known_error": "We have no test on magnets or on bands as narrow as its electrons' and holes', whose masses depend strongly on the functional and the U, and whose real carriers often hop as small polarons."}}, "run_times": {"this_property": ["Our DFT code, r²SCAN+U single point with band energies, 5 runs (26 atoms, 120 k-points, spin-polarised): from 93 s (bands at 14 k-points) to 5.0 min (bands at 292 k-points) on 16 vCPUs (AMD EPYC), summing to 18 min.", "BoltzTraP2, band interpolation and Boltzmann transport (26 atoms, 13 bands, 356 irreducible k-points): 8 s on 4 vCPUs (AMD EPYC).", "Together these used 4.9 vCPU-hours."]}}